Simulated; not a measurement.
{"formula": "RhAs3", "space_group": "Im-3", "property": "the elastic constants, and the bulk, shear and Young's moduli", "method": {"name": "small strains, starting from the crystal as relaxed in revPBE", "program": "our DFT code", "run_in": "revPBE", "as_run": ["Our DFT code strained the relaxed crystal, in revPBE."], "in_general": "The cell is strained slightly along each independent direction, its atoms are relaxed, and the elastic constants are read from the stresses, in the ground state's own method and magnetic order. The moduli are Hill's means for a dense polycrystal at 0 K. They say how a perfect crystal gives at first, and nothing of when it yields or breaks. Our DFT code, VASP or ABINIT gives the forces and stresses, and our own scripts fit the constants to them. Outside our DFT code they also relax the atoms, and they correct VASP's stress for its cutoff."}, "notes": ["Our DFT code strained the relaxed crystal, in revPBE."], "values": {"bulk_modulus_in_GPa": 111, "shear_modulus_in_GPa": 71, "Young's_modulus_in_GPa": 176}, "structure": {"cell": {"a": 8.604}, "sites": [["Rh", "8c", 0.25, 0.25, 0.25], ["As", "24g", 0, 0.1465, 0.3485]], "relaxed_in": "revPBE", "starting_structure": "a measured one from the Crystallography Open Database"}, "notes_on_the_results": {"notes": ["Elastic constants in GPa (atoms relaxed under strains of about 2%): C₁₁ = 212, C₁₂ = 60.1, C₄₄ = 67.9.", "A polycrystal, by Hill's mean: bulk modulus 111 GPa, shear modulus 71.0 GPa, Young's modulus 176 GPa, Poisson's ratio 0.24."]}, "run_times": {"this_calculation": ["Our DFT code, revPBE relaxation in a fixed cell for the elastic constants, 2 runs (16 atoms, 9×9×9 k-mesh, 5 steps): 79 to 93 s each on 16 vCPUs (AMD EPYC)."]}}